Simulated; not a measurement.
{"formula": "Pd4AuS", "space_group": "C2/c", "property": "orbital make-up of the electronic states", "method": {"name": "r²SCAN, with Löwdin's projections of the states", "program": "our DFT code", "known_error": "In our tests on 61 crystals, our DFT code and VASP agreed within 0.05 eV on a centre and 1 point on a share nine times in ten, but another choice of orbitals often changes a share by 10 to 60% of itself, and typically moves a centre by 0.1 eV, or by 0.3 for an early metal's d and 0.7 for a metal's p."}, "notes": ["Our DFT code projects the states on free atoms' orbitals, made orthogonal by Löwdin's method, and our own script averages over energy, so counts and shares are approximate.", "A shell's centre is the mean energy of the middle 80% of its filled states, over all its element's atoms, and its marks are the means around their 10% and 90% points. Its count includes its share of the bonds, so a formally empty shell has one too.", "Energies are from the Fermi level, and states are counted down to −12 eV, or −17 for S 3p. A shell may have gaps between its marks, so its centre is a mean and needn't be a level. Weight in a distant band can pull a mark far out, and the centre too.", "Densities of states are of both spins, and are converged to about 5%, except beside narrow peaks and in dips. Those at the Fermi level are averaged over about 0.1 eV, so beside a steep edge they take in its tail.", "The rest of the states lies in shells that aren't named, such as most elements' outer s, or in no orbital, as between the atoms. Most metals' empty p shells aren't projected on, so their neighbours' counts and shares take in part of that weight.", "These states are calculated without spin–orbit coupling, which would split Au 5d."], "values": {"filled_shells": {"Pd 4d": {"electrons_per_atom": 9.2, "centre_eV": -2.77, "lower_mark_eV": -5.2, "upper_mark_eV": -1.1}, "Au 5d": {"electrons_per_atom": 9.8, "centre_eV": -3.85, "lower_mark_eV": -5.2, "upper_mark_eV": -1.6}, "S 3p": {"electrons_per_atom": 4.2, "centre_eV": -6.24, "lower_mark_eV": -7.7, "upper_mark_eV": -1.3}}, "states_at_the_fermi_level_per_eV_per_atom": 0.52, "mean_states_per_eV_per_atom_in_ranges_from_the_fermi_level": {"−1.5 to 0 eV": 1.04, "−0.3 to 0 eV": 0.56, "0 to 0.3 eV": 0.53, "0 to 1.5 eV": 0.39}, "shares_at_the_fermi_level_percent": {"Pd 4d": 56, "S 3p": 19, "Au 5d": 5, "the rest": 21}, "states_at_the_fermi_level_per_eV_per_atom_of_its_element": {"Pd 4d": 0.44, "Au 5d": 0.15, "S 3p": 0.59}}, "structure": {"cell": {"a": 13.448, "b": 5.283, "c": 5.51, "beta": 101.48}, "sites": [["Pd", "8f", 0.0884, 0.086, 0.9376], ["Pd", "8f", 0.1762, 0.3826, 0.6047], ["Au", "4e", 0, 0.401, 0.25], ["S", "4c", 0.25, 0.25, 0]], "relaxed_in": "r²SCAN", "starting_structure": "a calculated one from the Alexandria database"}, "ground_state": {"method": "r²SCAN", "program": "our DFT code", "energy_above_hull_meV_per_atom": 81, "magnetic_order": "none"}, "notes_on_the_results": {"notes": ["Within 1.5 eV of the Fermi level the density of states, per eV and atom and averaged over about 0.1 eV, is highest (2.03) at the lower end of that range. Within 1.5 eV of the Fermi level it is lowest (0.17) at +1.40 eV."]}, "run_times": {"this_property": ["Our DFT code, r²SCAN single point with density of states (12 atoms, 7×7×7 k-mesh, 2,352-point k-mesh for the density of states): 1.7 min on 16 vCPUs (Intel Xeon)."]}}